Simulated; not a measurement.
{"formula": "Y11Nb3O24", "space_group": "P1", "property": "Seebeck coefficient against doping and temperature", "of": {"carriers": "electrons"}, "method": {"name": "Boltzmann equation at a constant relaxation time, on HSE06's bands with spin–orbit coupling, as our own script fitted them to its levels and r²SCAN's", "program": "The DFT code and BoltzTraP2 26.3.1", "known_error": "In our only tests with gaps over 1 eV in r²SCAN, on three oxides and TiCoSb, whose gaps reach 2.2 eV, it fell short of all 14 measured coefficients, typically by a third."}, "notes": ["BoltzTraP2 interpolated the bands from 103 k-points that symmetry leaves distinct, and misses further points near the edges by about 3 meV.", "Each mass is that of one parabolic band with as many electrons and the same conductivity or Seebeck coefficient.", "While one sign of carrier conducts, the coefficient depends on how the relaxation time changes with energy, and not on its length. The second set of values has scattering in proportion to the density of states, which in doped crystals missed measurements by more, nearly always falling short, and sometimes had the wrong sign.", "The highest power factor is sought among the dopings of 10¹⁷ to 10²¹ per cm³ that give the coefficient the carriers' own sign, and leave the Fermi level within 0.5 eV of the gap.", "Doping only moves the Fermi level in the static crystal's bands, which is crude at 10²¹ per cm³. Phonon drag and polarons are left out, and whether the crystal can be so doped or so heated isn't calculated.", "The remaining notes are on the crystal's structure and ground state.", "In a wide-gap oxide of Ti, V, Nb, Ta, Mo or W, the gap in r²SCAN is typically 0 to 15% below the measured edge of absorption, by our tests."], "caution": "Some of these results are doubtful; see the notes after them.", "values": {"net_doping_per_cm3": [1e+18, 1e+19, 1e+20, 1e+21], "seebeck_coefficient_microvolt_per_K": {"300 K": [-694, -496, -297, -87], "600 K": [-733, -534, -335, -131], "900 K": [-758, -559, -360, -158]}, "seebeck_coefficient_with_scattering_by_density_of_states_microvolt_per_K": {"300 K": [-669, -470, -272, -75], "600 K": [-728, -530, -331, -133], "900 K": [-759, -561, -362, -163]}, "seebeck_coefficient_by_axis_microvolt_per_K": {"best conducting": {"300 K": [-695, -496, -297, -86], "600 K": [-726, -528, -328, -121], "900 K": [-747, -549, -350, -147]}, "second": {"300 K": [-690, -491, -292, -79], "600 K": [-722, -524, -324, -118], "900 K": [-750, -552, -353, -152]}, "third": {"300 K": [-755, -556, -361, -189], "600 K": [-850, -651, -453, -248], "900 K": [-836, -637, -438, -224]}}, "conductivity_over_relaxation_time_1e18_per_ohm_m_s": {"300 K": [0.0024, 0.023, 0.23, 1.7], "600 K": [0.0013, 0.013, 0.12, 0.98], "900 K": [0.00086, 0.0086, 0.085, 0.72]}, "conductivity_over_relaxation_time_by_axis_1e18_per_ohm_m_s": {"best conducting": {"300 K": [0.0041, 0.04, 0.39, 2.9], "600 K": [0.0021, 0.021, 0.21, 1.6], "900 K": [0.0014, 0.014, 0.14, 1.1]}, "second": {"300 K": [0.0028, 0.028, 0.27, 1.9], "600 K": [0.0014, 0.014, 0.14, 1.1], "900 K": [0.00092, 0.0092, 0.09, 0.74]}, "third": {"300 K": [0.0002, 0.002, 0.02, 0.18], "600 K": [0.00025, 0.0025, 0.025, 0.26], "900 K": [0.00027, 0.0027, 0.027, 0.27]}}, "fermi_level_above_the_conduction_band_bottom_eV": {"300 K": [-0.17, -0.11, -0.05, 0.02], "600 K": [-0.38, -0.26, -0.14, -0.01], "900 K": [-0.6, -0.42, -0.24, -0.05]}, "conductivity_mass_in_electron_masses": {"300 K": [12, 12, 12, 17], "600 K": [22, 22, 23, 29], "900 K": [33, 33, 33, 39]}, "seebeck_mass_in_electron_masses": {"300 K": [4.7, 4.7, 4.6, 3.1], "600 K": [3.2, 3.2, 3.1, 2.5], "900 K": [2.6, 2.6, 2.5, 2.2]}, "highest_power_factor_over_relaxation_time_1e10_W_per_m_K2_s": {"300 K": 2.6, "600 K": 2.1, "900 K": 1.9}, "doping_at_that_power_factor_per_cm3": {"300 K": 3e+20, "600 K": 5e+20, "900 K": 6e+20}, "seebeck_coefficient_at_that_power_factor_microvolt_per_K": {"300 K": -202, "600 K": -200, "900 K": -199}, "gap_of_these_bands_eV": 4.8}, "structure": {"cell": {"a": 8.298, "b": 8.341, "c": 8.4, "alpha": 70.84, "beta": 72.43, "gamma": 71.55}, "sites": [["Y", "1a", 0, 0, 0], ["Y", "1a", 0.0204, 0.8065, 0.6688], ["Y", "1a", 0.1928, 0.3597, 0.8846], ["Y", "1a", 0.2224, 0.1716, 0.547], ["Y", "1a", 0.3222, 0.9756, 0.2096], ["Y", "1a", 0.4964, 0.4984, 0.4829], ["Y", "1a", 0.5272, 0.3044, 0.1543], ["Y", "1a", 0.6888, 0.8657, 0.3792], ["Y", "1a", 0.715, 0.6658, 0.0452], ["Y", "1a", 0.8331, 0.4644, 0.6923], ["Y", "1a", 0.8868, 0.1964, 0.3512], ["Nb", "1a", 0.1001, 0.5956, 0.2815], ["Nb", "1a", 0.4001, 0.6835, 0.8271], ["Nb", "1a", 0.6059, 0.0815, 0.7666], ["O", "1a", 0.0108, 0.3782, 0.4073], ["O", "1a", 0.034, 0.2408, 0.7827], ["O", "1a", 0.0963, 0.1706, 0.1104], ["O", "1a", 0.1175, 0.0065, 0.4537], ["O", "1a", 0.1865, 0.802, 0.1727], ["O", "1a", 0.2107, 0.8894, 0.7831], ["O", "1a", 0.2713, 0.5255, 0.0262], ["O", "1a", 0.2862, 0.5992, 0.6936], ["O", "1a", 0.3163, 0.4416, 0.3597], ["O", "1a", 0.3969, 0.2278, 0.6747], ["O", "1a", 0.4436, 0.0749, 0.354], ["O", "1a", 0.4725, 0.1635, 0.9811], ["O", "1a", 0.5074, 0.8576, 0.8767], ["O", "1a", 0.5357, 0.7502, 0.2789], ["O", "1a", 0.5816, 0.6678, 0.6145], ["O", "1a", 0.6076, 0.5138, 0.9248], ["O", "1a", 0.6816, 0.417, 0.2542], ["O", "1a", 0.6988, 0.2913, 0.6364], ["O", "1a", 0.7441, 0.9874, 0.5636], ["O", "1a", 0.777, 0.0915, 0.1902], ["O", "1a", 0.8136, 0.9446, 0.8689], ["O", "1a", 0.9042, 0.7136, 0.1715], ["O", "1a", 0.9418, 0.5673, 0.8504], ["O", "1a", 0.9678, 0.6764, 0.486]], "relaxed_in": "r²SCAN", "starting_structure": "a guess, made by putting other elements into another crystal's structure, and relaxing or resizing it with learned potentials"}, "ground_state": {"method": "r²SCAN", "program": "dft", "energy_above_hull_meV_per_atom": 0, "magnetic_order": "none"}, "notes_on_the_results": {"notes": ["The electrons are so heavy that they may hop rather than move in bands, which the calculation assumes.", "The bands are r²SCAN's, corrected by a fit to HSE06's own levels at 36 k-points. Near the edges the fit misses a point that is left out of it by about 2 meV, on average.", "The bands have a gap of 4.80 eV, against a gap of 3.73 eV in r²SCAN with spin–orbit coupling.", "Within 0.3 eV of their bottom, the conduction bands have minima at the zone-boundary point k = (0.5, 0, 0.5) (one valley) and at Γ (one valley, 0.13 eV higher). Here k is in the reciprocal axes of the conventional cell. Valleys with a barrier of under 15 meV between them count as one.", "The values without an axis are for grains of all orientations side by side. In so low a symmetry the axes are the conductivity's principal ones, which are found anew at each doping and temperature. It can conduct under 5% as well along the third as it does at best, so the coefficient there is of little use."]}, "run_times": {"this_property": ["r²SCAN+SOC single point with band energies, 5 runs (38 atoms, 3×3×3 k-mesh): from 76 s (bands at 7 k-points) to 4.9 min (bands at 47 k-points) on 16 vCPUs (Intel Xeon), summing to 13 min.", "Gaussian-process model of a hybrid's correction to the bands, 3 runs: 1 to 2 s each on 4 vCPUs (AMD EPYC), summing to 5 s.", "HSE06+SOC single point with band energies, 5 runs (38 atoms, 8 k-points, bands at 6 k-points, light settings): 3.3 to 9.1 min each on 32 vCPUs, summing to 35 min.", "BoltzTraP2, band interpolation and Boltzmann transport (38 atoms, 66 bands, 103 irreducible k-points): 9 s on 4 vCPUs (AMD EPYC).", "BoltzTraP2, band interpolation and search for valleys (38 atoms, 66 bands, 103 irreducible k-points): 3 s on 4 vCPUs (AMD EPYC).", "Together these used 22 vCPU-hours."]}}